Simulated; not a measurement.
{"formula": "Mg3CdTe4", "space_group": "P-43m", "property": "a dopant's or impurity's charge states, levels and formation energy", "of": {"defect": "I on Te's site"}, "series": ["Guests on Te's site in Mg3CdTe4 (P-43m)", "I on Te's site in different crystals"], "results": {"r²SCAN+rVV10": {"method": {"name": "r²SCAN+rVV10 supercell at one k-point, searched from several starting structures in PBEsol, corrected for its size, and set against HSE06's band edges, with the energies of the states that are stable or nearly so from a larger supercell of 96 atoms", "program": "VASP 6.6.1 for the supercells and the alignment of the band edges, and our DFT code for the host's permittivities, gap in HSE06 and competing phases, with our own scripts for the search, the relaxations and the size correction", "known_error": "As it's run here, 16 levels of single donors were 0.12 eV from measured ones on average, or 39% of their mean depth. It gave no value for 4 more, which may be the harder ones. The tests of the method as it's run here weren't blind: the calculation, and our rules for which values count, were refined after results on those cases had been seen, though nothing was fitted to them. With earlier builds and no larger supercell, a blind test missed our pass mark on 20 donors, whose depths were 0.15 eV from measured ones on average (75% of the mean depth). Formation energies were checked only for 8 interstitial 3d metals in Si, and were 0.43 eV (16%) from measured ones on average, and mostly too low.", "formation_energies": "They are VASP's, all lowered by 0.02 eV, which is our DFT code's difference from it on single points at a charge of +1, each with its own elements. That is because VASP's PAW files here are lighter."}, "values": {"host_band_gap_in_HSE06_eV": 2.75, "stable_charges": [1, -1], "further_charges_may_be_stable": true, "transition_levels": [{"charges": "+1/-1", "above_valence_band_eV": 2.6, "below_conduction_band_eV": 0.15}], "formation_energy_with_fermi_level_at_valence_band_top_eV": {"+1": -0.95, "-1": 4.26}, "formation_energy_with_fermi_level_in_mid_gap_eV": 0.43, "growth_for_these_energies": {"favours_the_defect": "most", "chemical_potentials_from_elements_at_0_K_eV": {"I": -1.32, "Te": -1.03}, "in_equilibrium_with": ["elemental Cd", "solid CdTe from the Materials Project", "solid MgTe from the Materials Project", "solid MgI₂ from the Materials Project"]}}, "bader_charges": {"method": "Bader's partition of r²SCAN+rVV10's density in our DFT code, on VASP's structures and spins, in units of e. They are usually much smaller than formal charges.", "by_the_cell's_charge": {"+1": {"guest": -0.84, "atom_that_it_replaces": -1.36, "nearest_neighbours": [{"element": "Mg", "count": 3, "mean_charge": 1.61, "in_the_perfect_crystal": 1.6}, {"element": "Cd", "count": 1, "mean_charge": 0.63, "in_the_perfect_crystal": 0.62}]}, "−1": {"guest": -0.88, "atom_that_it_replaces": -1.36, "nearest_neighbours": [{"element": "Mg", "count": 3, "mean_charge": 1.6, "in_the_perfect_crystal": 1.6}, {"element": "Cd", "count": 1, "mean_charge": -0.22, "in_the_perfect_crystal": 0.62}]}}}, "second_code": {"method": "Our DFT code repeated the stable states in r²SCAN+rVV10 as single points on VASP's structures and spins, with its own PAW files and its own energies of the elements. It then searched each for a lower electronic state, with the spin free and the atoms held. The structures, the band edges, any change in a larger supercell and any hydrogen-like estimate are taken from the first calculation, so those aren't checked.", "levels_above_valence_band": {"(+1/−1)": {"VASP_eV": 2.6, "dft_eV": 2.62, "difference_as_percent_of_the_gap": 0.6}}, "formation_energy_from_the_elements_in_mid_gap": {"VASP_eV": 0.16, "dft_eV": 0.14, "difference_as_percent": -12.2}, "search_by_charge": {"+1": "It found no state more than 0.05 eV lower.", "−1": "It found no state more than 0.05 eV lower."}}, "g0w0": {"method": "Our DFT code ran G₀W₀ from r²SCAN, without spin–orbit coupling, on the host's own cell, with a k-mesh of 3×3×3, and on the defect's closed shells, with the supercell's 48 sites and one k-point. A closed shell's quasiparticle gives the level with the atoms held, and our own code corrects that for the cell's size, taking its charge as a point. VASP's energy of the relaxation that follows is added where an electron leaves, and subtracted where one arrives. A level that takes several electrons at once is the mean of its steps. These levels weren't converged in the cell's size or checked against measurements, and a d or f level can depend strongly on the functional from which G₀W₀ starts.", "host's_gap_eV": 3.29, "levels": {"(+1/−1)": {"r²SCAN+rVV10's_level_as_percent_of_HSE06's_gap": 95, "G₀W₀'s_level_above_its_valence_band_eV": 2.94, "as_percent_of_its_gap": 89, "steps": [{"from_charge": 1, "to_charge": 0, "G₀W₀'s_level_with_the_atoms_held_eV": 3.69, "r²SCAN+rVV10's_relaxation_energy_eV": 0.55, "change_in_a_larger_supercell_eV": -0.02}, {"from_charge": -1, "to_charge": 0, "G₀W₀'s_level_with_the_atoms_held_eV": 1.93, "r²SCAN+rVV10's_relaxation_energy_eV": 0.82, "change_in_a_larger_supercell_eV": 0.01}]}}}}, "HSE06": {"method": {"name": "HSE06 supercell at one k-point, with the atoms relaxed from where r²SCAN+rVV10 left them after a search in PBEsol, and corrected for its size, with r²SCAN+rVV10's changes of energy in a larger supercell of 96 atoms", "program": "Our DFT code, after the semilocal runs in VASP 6.6.1, with our own scripts for the search, the relaxations and the size correction", "known_error": "As it's run here, 19 levels of single donors were 0.10 eV from measured ones on average, or 32% of their mean depth. It gave no value for 1 more, which may be the harder ones. The tests of the method as it's run here weren't blind: the calculation, and our rules for which values count, were refined after results on those cases had been seen, though nothing was fitted to them. With an earlier build of VASP, no larger supercell and the atoms held, a blind test missed our pass mark on 20 donors, whose depths were 0.13 eV from measured ones on average (59% of the mean depth)."}, "values": {"host_band_gap_eV": 2.75, "stable_charges": [1, -1], "further_charges_may_be_stable": true, "transition_levels": [{"charges": "+1/-1", "above_valence_band_eV": 2.63, "below_conduction_band_eV": 0.12}]}}, "DD-RSH-CAM": {"method": {"name": "DD-RSH-CAM supercell at one k-point, with the atoms relaxed from where r²SCAN+rVV10 left them after a search in PBEsol, and corrected for its size, with r²SCAN+rVV10's changes of energy in a larger supercell of 96 atoms", "program": "Our DFT code, after the semilocal runs in VASP 6.6.1, with our own scripts for the search, the relaxations and the size correction", "known_error": "As it's run here, 20 levels of single donors were 0.15 eV from measured ones on average, or 50% of their mean depth, and mostly too deep. The tests of the method as it's run here weren't blind: the calculation, and our rules for which values count, were refined after results on those cases had been seen, though nothing was fitted to them. With an earlier build of VASP, no larger supercell and the atoms held, a blind test missed our pass mark on 17 donors, whose depths were 0.19 eV from measured ones on average (79% of the mean depth)."}, "values": {"host_band_gap_eV": 3.36, "stable_charges": [1, -1], "further_charges_may_be_stable": true, "transition_levels": [{"charges": "+1/-1", "above_valence_band_eV": 3.02, "below_conduction_band_eV": 0.34}]}}}, "agreement": "The functionals r²SCAN+rVV10, HSE06 and DD-RSH-CAM agree that this defect can turn positive (a donor level) or negative (an acceptor level), and that it is stable at a charge of +1 and −1. A level counts here however deep it is, and needn't dope the crystal. Further charges may be stable in each. The one level that can be compared is (+1/−1): r²SCAN+rVV10, HSE06 and DD-RSH-CAM put it 95%, 96% and 90% of the way up their gaps, and differ by 6% of the gap. These results aren't independent: the hybrids start from r²SCAN+rVV10's structures and spins, or from each other's, and try no other charge, and r²SCAN+rVV10 takes HSE06's band edges.", "formation_energy_from_the_elements_in_mid_gap": {"about": "The guest comes from its element at 0 K, and any atom that it replaces returns to its own, so no compound limits their chemical potentials. The Fermi level is in the middle of HSE06's gap, and each method has its own lowest charge there. The elements have r²SCAN's structures and magnetic orders in each method, but for weak moments and moves worth under 0.05 eV, and any change that r²SCAN found in a larger supercell is added in each. Unless it's noted otherwise, the r²SCAN and rev-vdW-DF2 values are VASP's, shifted by our DFT code's difference from it on single points in r²SCAN. The HSE06 value comes from the same code and supercells as its levels, with no dispersion forces. The rev-vdW-DF2 value comes from single points in VASP on r²SCAN's structures and spins, at each charge within 0.5 eV of the lowest in r²SCAN. HSE06's and rev-vdW-DF2's formation energies haven't been checked against measurements.", "r²SCAN+rVV10": {"program": "VASP, shifted towards our DFT code", "charge": 1, "energy_eV": 0.14}, "HSE06": {"program": "our DFT code", "charge": 1, "energy_eV": 0.19, "by_charge_with_fermi_level_at_valence_band_top_eV": {"+1": -1.19, "−1": 4.07}}, "rev-vdW-DF2": {"program": "VASP, shifted towards our DFT code", "charge": 1, "energy_eV": 0.1}, "agreement": {"on_the_sign": "too near zero to tell", "spread_eV": 0.09, "spread_as_percent_of_the_mean_size": 63}}, "explaining_quantities": {"about": "These are for the first supercell, and the charges that came out stable, except those whose energy is only an estimate. Each functional relaxes from the last one's structure, and stops once it's predicted to gain under 8 meV more (16 in r²SCAN, after its first step), so distances may be a few hundredths of an Å off its own minimum, or still the last one's. One k-point can split bonds that should be equal, by as much as 6% for a soft centre in a narrow gap, and so a splitting of that size doesn't show a real distortion. A guest's move off its site may be false too. Orbitals are Kohn–Sham ones at the supercell's one k-point, which misses the band edges, and count from that functional's own valence-band top with no correction for the cell's charge, so they aren't transition levels. The nearest atoms needn't all be bonded.", "host_band_edges_on_r²SCAN+rVV10's_structure_with_the_mean_potentials_aligned": {"r²SCAN+rVV10": {"valence_band_top_eV": 0.0, "conduction_band_bottom_eV": 2.4}, "HSE06": {"valence_band_top_eV": -0.29, "conduction_band_bottom_eV": 2.46}}, "host_static_permittivity_in_r²SCAN_principal_values": [7.9, 7.9, 7.9], "r²SCAN+rVV10": {"moments_and_shares": "within VASP's atomic spheres", "nearest_atoms_of_the_replaced_atom_Å": {"Mg": [2.78, 2.79, 2.79], "Cd": [2.83]}, "by_charge": {"+1": {"no_atom_moved_in_this_functional": true, "nearest_atoms_Å": {"Mg": [2.94, 2.94, 2.95], "Cd": [3.25]}, "guest_off_its_site_Å": 0.04, "largest_move_of_a_host_atom_Å": 0.45, "the_cell's_moment_μB": 0, "highest_filled_orbital": {"eV": -0.35, "percent_on_the_guest": 0}, "lowest_empty_orbital": {"eV": 3.0, "percent_on_the_guest": 3}}, "-1": {"no_atom_moved_in_this_functional": true, "nearest_atoms_Å": {"Mg": [2.78, 2.8, 3.16], "Cd": [3.35]}, "guest_off_its_site_Å": 0.56, "largest_move_of_a_host_atom_Å": 1.85, "the_cell's_moment_μB": 0, "highest_filled_orbital": {"eV": 1.47, "percent_on_the_guest": 9}, "lowest_empty_orbital": {"eV": 3.17, "percent_on_the_guest": 1}}}}, "HSE06": {"moments_and_shares": "Hirshfeld's and Voronoi's, in our DFT code", "nearest_atoms_of_the_replaced_atom_Å": {"Mg": [2.78, 2.79, 2.79], "Cd": [2.83]}, "by_charge": {"+1": {"no_atom_moved_in_this_functional": true, "nearest_atoms_Å": {"Mg": [2.94, 2.94, 2.95], "Cd": [3.25]}, "guest_off_its_site_Å": 0.04, "largest_move_of_a_host_atom_Å": 0.45, "the_cell's_moment_μB": 0, "highest_filled_orbital": {"eV": -0.37, "percent_on_the_guest": 0}, "lowest_empty_orbital": {"eV": 3.45, "percent_on_the_guest": 4}}, "-1": {"nearest_atoms_Å": {"Mg": [2.78, 2.79, 3.18], "Cd": [3.36]}, "guest_off_its_site_Å": 0.58, "largest_move_of_a_host_atom_Å": 1.82, "the_cell's_moment_μB": 0, "highest_filled_orbital": {"eV": 1.55, "percent_on_the_guest": 7}, "lowest_empty_orbital": {"eV": 3.63, "percent_on_the_guest": 1}}}}, "DD-RSH-CAM": {"moments_and_shares": "Hirshfeld's and Voronoi's, in our DFT code", "nearest_atoms_of_the_replaced_atom_Å": {"Mg": [2.78, 2.78, 2.78], "Cd": [2.84]}, "by_charge": {"+1": {"no_atom_moved_in_this_functional": true, "nearest_atoms_Å": {"Mg": [2.94, 2.94, 2.95], "Cd": [3.26]}, "guest_off_its_site_Å": 0.04, "largest_move_of_a_host_atom_Å": 0.45, "the_cell's_moment_μB": 0, "highest_filled_orbital": {"eV": -0.38, "percent_on_the_guest": 0}, "lowest_empty_orbital": {"eV": 4.08, "percent_on_the_guest": 4}}, "-1": {"nearest_atoms_Å": {"Mg": [2.77, 2.78, 3.18], "Cd": [3.36]}, "guest_off_its_site_Å": 0.58, "largest_move_of_a_host_atom_Å": 1.8, "the_cell's_moment_μB": 0, "highest_filled_orbital": {"eV": 1.7, "percent_on_the_guest": 7}, "lowest_empty_orbital": {"eV": 4.25, "percent_on_the_guest": 1}}}}}, "structure": {"host": {"relaxed_in": "r²SCAN+rVV10", "relaxed_by": "our DFT code", "cell": {"a": 6.458}, "sites": [["Mg", "3c", 0, 0.5, 0.5], ["Cd", "1a", 0, 0, 0], ["Te", "4e", 0.2529, 0.2529, 0.2529]], "starting_structure": "an ordered model of a disordered alloy, made by putting other elements into a structure from the Materials Project or the Crystallography Open Database and relaxing it with the learned potential PET-OMat"}, "defect_in_r²SCAN+rVV10": {"supercell_vectors_Å": [[6.458, -6.458, 6.458], [6.458, -6.458, -6.458], [6.458, 12.917, 0.0]], "the_16_nearest_atoms_from_the_guest_by_charge_Å": {"+1": [["Mg", 1.7, 1.72, -1.68], ["Mg", -1.69, 1.71, 1.7], ["Mg", 1.72, -1.67, 1.72], ["Cd", -1.87, -1.89, -1.88], ["Te", 0.05, 3.22, 3.2], ["Te", 0.0, -3.23, 3.2], ["Te", 3.2, 0.01, -3.24], ["Te", 3.22, 3.22, 0.05], ["Te", 3.22, 0.06, 3.22], ["Te", 3.21, -3.24, 0.0], ["Te", -3.24, 0.01, 3.2], ["Te", 0.0, 3.22, -3.24], ["Te", -3.26, 3.21, 0.0], ["Te", -3.27, 0.06, -3.27], ["Te", -3.28, -3.27, 0.06], ["Te", 0.07, -3.29, -3.29]], "-1": [["Mg", 1.69, 1.34, -1.77], ["Mg", -1.79, 1.27, 1.74], ["Mg", 1.28, -2.54, 1.36], ["Cd", -0.6, -3.25, -0.56], ["Te", 0.01, 2.73, 3.23], ["Te", 3.21, 2.76, 0.02], ["Te", 2.95, -0.7, 2.99], ["Te", -3.36, 2.64, -0.04], ["Te", -0.09, 2.68, -3.37], ["Te", -3.09, -0.8, -3.07], ["Te", 3.12, -0.55, -3.23], ["Te", -3.23, -0.62, 3.16], ["Mg", 1.54, 4.36, 1.56], ["Cd", -1.8, 4.27, -1.75], ["Mg", 4.69, 1.01, 1.62], ["Mg", 1.56, 0.97, 4.74]]}}}, "notes": {"on all the methods": ["Charges from +1 to −1 were calculated, in a supercell of 48 atoms whose images lie 11.2 Å apart. There, at one mean-value k-point, away from Γ, VASP relaxed 35 defect structures with PBEsol, and then, with r²SCAN+rVV10, the best at each charge that the defect held. A relaxation stops, often at its first step in the second functional, once it is predicted to gain under 4 meV more in the first or 8 meV in the second (16 after its first step), and that gain is counted. One that runs out of steps may have up to 50 meV left. The size correction (after Kumagai and Oba) uses a static permittivity of 7.9. Of the structures in PBEsol, 20 began from random distortions, at charges of +1, 0 and −1. Where PBEsol left other forms near the best there, the lowest few were relaxed in r²SCAN+rVV10 too. Last, two in PBEsol began from the best structure of a nearby charge. That stage, with its finds carried to nearby charges, lowered the first supercell's own state by 0.30 eV at 0.", "Only the nearest neighbours are listed, so longer bonds may be left out.", "Every value leaves out spin–orbit coupling, which in r²SCAN+rVV10 narrows the host's gap by 0.26 eV (11%).", "The host was relaxed with its symmetry kept. On a coarser k-mesh that both codes took, VASP's gap with the supercell's PAW files differs from our DFT code's in HSE06 by −0.081 eV (−3.0%), and in DD-RSH-CAM by −0.085 eV (−2.5%). The conduction-band bottom is set by our DFT code's gap, so depths below it from VASP's cells would change by as much against VASP's own.", "DD-RSH-CAM's share of exact exchange comes from the electronic permittivity in r²SCAN, and wasn't made self-consistent. Fitted to the screening in the random-phase approximation on r²SCAN's bands, its inverse range is 1.11 Å⁻¹.", "The search can still miss a lower structure. In 91 settled defects of a random sample, twelve further random starting structures at each charge that they held lowered the least energy at some Fermi level by over 0.1 eV in 11, in r²SCAN's first supercell. The median of those falls was 0.4 eV (17% of the gap), and the largest 1.9 eV. Counting unstable charges too, 27 of 424 states fell by over 0.1 eV. This record's values include no such further random structures.", "At a charge of 0, the stage with random starts replaced the search's earlier state, for a gain of under 0.5 eV. That earlier state didn't go on to any larger supercell or hybrid, where it could be the lower. ", "To scale any error here, 0.1 eV is 3.6% of this crystal's gap in HSE06. The tests and other runs of ours that the methods' notes cite mostly used earlier builds of the programs."], "on r²SCAN+rVV10": ["Aligned by the mean electrostatic potential, HSE06's valence-band top lies 0.29 eV below r²SCAN+rVV10's, and its conduction-band bottom 0.06 eV above r²SCAN+rVV10's, whose gap is 2.40 eV with the supercell's settings. Unless it is said below, a deep level stays put while those edges move, so its depth changes by that edge's shift.", "With r²SCAN+rVV10, VASP also relaxed the states that are stable or nearly so in a larger supercell, of 96 atoms whose images lie 15.8 Å apart, and corrected them likewise. That changed their energies by 0.00 eV at +1, −0.02 eV at 0, −0.02 eV at 0 with the electron trapped and −0.01 eV at −1. The results include those changes, while the structures are the first cell's. Any other charge takes the change of the nearest one that was repeated without a trapped carrier. Counting from the valence-band top, the first cell alone gave (+1/−1) at 2.60 eV.", "The level (+1/−1) takes more than one electron at once, but there the charge 0 lies 0.03 eV higher with its electron self-trapped (and its self-interaction taken out), so near that a negative U isn't shown.", "At a charge of +1, it has 3 Mg at 2.94 Å and 1 Cd at 3.25 Å, where Te had 3 Mg at 2.79 Å and 1 Cd at 2.83 Å. At a charge of −1, it has 3 Mg at 2.78 to 3.16 Å and 1 Cd at 3.35 Å, where Te had 3 Mg at 2.79 Å and 1 Cd at 2.83 Å, and lies 0.6 Å off the site, and one Cd atom has moved 1.8 Å off its site.", "These energies put the crystal 1 meV per atom above its competing phases of other formulas, which is within the functional's error, so it is taken as level with them, which narrows the chemical potentials' range or fixes them.", "These further numbers aren't settled. The distortion that traps the electron costs 0.62 eV, so that its light would peak at 2.01 eV.", "With the Fermi level at the valence-band top, the formation energy is 1.69 eV at a charge of 0. By these runs that charge is never stable.", "I₂ is taken as no richer than at 1000 K and 1 bar, and all else is at 0 K. With the Fermi level less than 0.95 eV above the valence-band top its energy is below zero, so it would form until it had pushed the Fermi level back.", "HSE06 often makes so wide a gap too narrow, by a few tenths of an eV or, in the widest, by over 2 eV, so levels may lie further from one edge or both than is given, and one just inside the true gap may be missed. The edges' error also passes into the formation energies of charged states, and of those with a shallow or localised carrier.", "The chemical potentials rest on energies at 0 K in r²SCAN+rVV10, by our DFT code, of the elements, the host and any competing phases, each relaxed within its symmetry and searched for lower magnetic states in small cells. Those phases were picked from lists of known and predicted crystals by earlier calculations and learned potentials' estimates, so one may have been missed. Unmeasured cells that seem to be only the host with a little of the guest weren't counted."], "on HSE06": ["Our DFT code then relaxed the perfect cell and four of the defect's structures in HSE06, on the same lattice but without dispersion forces. The perfect cell's atoms hardly moved. The valence-band top and the gap of 2.75 eV are HSE06's by our DFT code for the crystal's own cell, whose atoms were relaxed likewise, but on a k-mesh and with its symmetry kept. That hardly changed the gap.", "At each structure's end our DFT code searched for a lower electronic state, with the net spin free. The atoms were held in that search, so it can miss a state that is lower only once they have moved. For the states that count it found none more than 0.03 eV lower.", "With r²SCAN+rVV10, VASP also relaxed the states that are stable or nearly so in a larger supercell, of 96 atoms whose images lie 15.8 Å apart, and corrected them likewise. That changed their energies by 0.00 eV at +1, −0.02 eV at 0 and −0.01 eV at −1. HSE06 wasn't run in that cell, and its energies at those charges are given the same changes. Any other charge takes the change of the nearest one that was repeated without a trapped carrier. Where its own electron is spread and not trapped, that state takes the change of the one without it.", "As the Fermi level rises through the gap, the defect's charge goes from +1 to −1. (+1/−1) lies 2.63 eV above the valence-band top and 0.12 eV below the conduction-band bottom. It takes more than one electron at once, but there the charge 0 lies 0.08 eV higher by a hydrogen-like estimate, so near that a negative U isn't shown.", "Counting from the valence-band top, the study from r²SCAN+rVV10's energies, in the same gap, has (+1/−1) at 2.60 eV.", "At a charge of +1, it has 3 Mg at 2.94 Å and 1 Cd at 3.25 Å, where Te had 3 Mg at 2.79 Å and 1 Cd at 2.83 Å. At a charge of −1, it has 3 Mg at 2.78 to 3.18 Å and 1 Cd at 3.36 Å, where Te had 3 Mg at 2.79 Å and 1 Cd at 2.83 Å, and lies 0.6 Å off the site, and one Cd atom has moved 1.8 Å off its site.", "The defect's own relaxation in HSE06 gained 0.00 eV at +1, 0.01 eV at 0 and 0.01 eV at −1.", "HSE06 often makes so wide a gap too narrow, by a few tenths of an eV or, in the widest, by over 2 eV, so levels may lie further from one edge or both than is given, and one just inside the true gap may be missed."], "on DD-RSH-CAM": ["Our DFT code then relaxed the perfect cell and four of the defect's structures in DD-RSH-CAM, on the same lattice but without dispersion forces. The perfect cell's atoms moved by up to 0.01 Å, which gained 0.00 eV, and the defect's structures were given the same moves beforehand. The valence-band top and the gap of 3.36 eV are DD-RSH-CAM's by our DFT code for the crystal's own cell, whose atoms were relaxed likewise, but on a k-mesh and with its symmetry kept. That narrowed the gap by 0.01 eV. DD-RSH-CAM's share of exact exchange falls from 100% at short range to 18% at long range, which is the inverse of the crystal's electronic permittivity, and is half way between at 0.4 Å.", "At each structure's end our DFT code searched for a lower electronic state, with the net spin free. The atoms were held in that search, so it can miss a state that is lower only once they have moved. For the states that count it found none more than 0.03 eV lower.", "With r²SCAN+rVV10, VASP also relaxed the states that are stable or nearly so in a larger supercell, of 96 atoms whose images lie 15.8 Å apart, and corrected them likewise. That changed their energies by 0.00 eV at +1, −0.02 eV at 0 and −0.01 eV at −1. DD-RSH-CAM wasn't run in that cell, and its energies at those charges are given the same changes. Any other charge takes the change of the nearest one that was repeated without a trapped carrier. Where its own electron is spread and not trapped, that state takes the change of the one without it.", "As the Fermi level rises through the gap, the defect's charge goes from +1 to −1. (+1/−1) lies 3.02 eV above the valence-band top and 0.34 eV below the conduction-band bottom. It takes more than one electron at once, but there the charge 0 lies 0.08 eV higher, so near that a negative U isn't shown.", "Counting from the valence-band top, the study from r²SCAN+rVV10's energies, in HSE06's gap of 2.8 eV, has (+1/−1) at 2.60 eV. That puts (+1/−1) 0.15 eV below HSE06's conduction-band bottom.", "At a charge of +1, it has 3 Mg at 2.94 Å and 1 Cd at 3.26 Å, where Te had 3 Mg at 2.78 Å and 1 Cd at 2.84 Å. At a charge of −1, it has 3 Mg at 2.77 to 3.18 Å and 1 Cd at 3.36 Å, where Te had 3 Mg at 2.78 Å and 1 Cd at 2.84 Å, and lies 0.6 Å off the site, and one Cd atom has moved 1.8 Å off its site.", "The defect's own relaxation in DD-RSH-CAM gained 0.00 eV at +1, 0.01 eV at 0 and 0.02 eV at −1.", "The following capture's numbers are only for information, and aren't settled, since one of its two states isn't counted as stable. At a charge of −1 the defect can capture a hole from the valence-band top, which frees 2.93 eV. The atoms then rearrange, by 31.6 amu^½ Å in mass-weighted distance, and give 0.90 eV to phonons, so the emission peaks at 2.04 eV. Of that relaxation, 0.08 eV is the correction for the cell's size, mostly for the ions' polarisation beyond it. The motion and its forces are only those within the cell. An atom moves by 1.5 Å or more, even to the nearest copy of the final structure. Any error in DD-RSH-CAM's gap passes into these energies. So this capture's relaxation probably includes a step from one well to another, which one pair of parabolas doesn't describe, and no phonon energy, Huang–Rhys factor, barrier or width is given. This capture is at the level (0/−1), 2.93 eV above the valence-band top and 0.42 eV below the conduction-band bottom. That isn't among the levels above, since the state at a charge of 0 misses being stable by 0.08 eV where it comes nearest. In that state, with one unpaired electron and 35% of the atoms' spin on one Cd, it has 3 Mg at 2.89 Å, where Te had 3 Mg at 2.78 Å and 1 Cd at 2.84 Å (of which 1 Cd is now 4.39 Å away), and one Cd atom has moved 1.6 Å away from the defect's site."]}, "run_times": ["HSE06 single point, with a search for lower states, in our DFT code (48 atoms): 160 s on 8 vCPUs (AMD EPYC).", "HSE06 relaxation, with a search for lower states, in our DFT code, 5 runs (48 atoms): 78 to 492 s each on 8 vCPUs (AMD EPYC, Intel Xeon).", "HSE06 band edges of the host in our DFT code (8 atoms): 6 s on 16 vCPUs (AMD EPYC).", "HSE06 relaxation of the host's own cell in our DFT code (8 atoms): 12 s on 8 vCPUs (Intel Xeon).", "HSE06 band edges of the host in our DFT code (8 atoms): 13 s on 8 vCPUs (Intel Xeon).", "DD-RSH-CAM single point, with a search for lower states, in our DFT code, 2 runs (48 atoms): 216 to 399 s each on 8 vCPUs (AMD EPYC, Intel Xeon).", "DD-RSH-CAM relaxation, with a search for lower states, in our DFT code, 5 runs (48 atoms): 153 to 1,453 s each on 8 vCPUs (AMD EPYC, Intel Xeon).", "DD-RSH-CAM band edges of the host in our DFT code (8 atoms): 9 s on 16 vCPUs (AMD EPYC).", "DD-RSH-CAM relaxation of the host's own cell in our DFT code (8 atoms): 51 s on 8 vCPUs (Intel Xeon).", "DD-RSH-CAM band edges of the host in our DFT code (8 atoms): 52 s on 8 vCPUs (Intel Xeon).", "HSE06 single point of a reference in our DFT code, 2 runs (3 to 4 atoms): 17 to 22 s each on 8 vCPUs (AMD EPYC).", "r²SCAN+rVV10 single point, with a search for lower states, in our DFT code, 3 runs (48 atoms): 49 to 121 s each on 8 vCPUs (AMD EPYC, Intel Xeon).", "r²SCAN+rVV10 single point of a reference in our DFT code, 2 runs (3 to 4 atoms): 7 to 12 s each on 8 vCPUs (AMD EPYC, Intel Xeon).", "G₀W₀ of the host in our DFT code (8 atoms): 9 s on 16 vCPUs (AMD EPYC).", "G₀W₀ of a doped supercell in our DFT code, 2 runs (48 atoms): 718 to 725 s each on 16 vCPUs (Intel Xeon)."]}